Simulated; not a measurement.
{"formula": "Li3Al2CrO6", "space_group": "C2/m", "property": "effective masses", "method": {"name": "r²SCAN+U without spin–orbit coupling or phonons, as the bare bands' conductivity masses, averaged over each edge's carriers at 300 K", "program": "The DFT code and BoltzTraP2 26.3.1"}, "notes": ["A carrier's mass is the harmonic mean over directions.", "The distance to the next band is the least at one k-point, among the states within 0.1 eV of the edge.", "The moments are held in their order, which a real crystal may have lost at 300 K. Another order, even of nearly the same energy, can halve or double a heavy mass.", "These masses can depend strongly on the U, and with the same U two codes differed by a quarter in one of our tests. Real carriers in such a crystal may hop as small polarons, which are left out.", "The remaining notes are on the crystal's structure and ground state.", "In our tests on oxides, the gap in r²SCAN with a U missed measured ones by 0.5 eV on average, and was about as often too wide as too narrow.", "r²SCAN+U can choose the wrong magnetic order, or give one to a crystal that really has none."], "caution": "Some of these results are doubtful; see the notes after them.", "structure": {"cell": {"a": 4.916, "b": 8.518, "c": 5.014, "beta": 109.07}, "sites": [["Li", "2a", 0, 0, 0], ["Li", "4g", 0, 0.3327, 0], ["Al", "4h", 0, 0.1667, 0.5], ["Cr", "2d", 0, 0.5, 0.5], ["O", "4i", 0.2282, 0, 0.719], ["O", "8j", 0.2451, 0.3277, 0.718]], "relaxed_in": "r²SCAN+U (U = 1 eV on Cr)", "starting_structure": "a calculated one from the Materials Project"}, "values": {"electron_mass_mₑ": 16, "electron_masses_by_direction_mₑ": {"along b": 11, "at 6° from [10−1]": 19, "at 4° from [101]": 25}, "electron_density_of_states_mass_mₑ": 15, "effective_density_of_conduction_states_at_300_K_per_cm3": 1.5e+21, "distance_to_the_next_conduction_band_of_its_spin_eV": 0.0, "hole_mass_mₑ": 5.2, "hole_masses_by_direction_mₑ": {"at 12° from a": 2.7, "at 12° from the normal to the ab plane": 9.3, "along b": 11}, "hole_density_of_states_mass_mₑ": 5.6, "effective_density_of_valence_states_at_300_K_per_cm3": 3.3e+20, "distance_to_the_next_valence_band_of_its_spin_eV": 0.13}, "ground_state": {"method": "r²SCAN+U", "program": "dft", "energy_above_hull_meV_per_atom": 6, "magnetic_order": "antiferromagnetic"}, "notes_on_the_results": {"notes": ["The magnetic cell is twice as large as the crystal's primitive cell. That folds the bands, so the next band can be the same one, brought from another wavevector."], "on_the_method": {"known_error": "We have no test on magnets or on bands as narrow as its electrons' and holes', whose masses depend strongly on the functional and the U, and whose real carriers often hop as small polarons."}}, "run_times": {"this_property": ["r²SCAN+U single point with band energies, 5 runs (24 atoms, 256 k-points, spin-polarised): from 9 s (bands at 1 k-point) to 44 s (bands at 320 k-points) on 16 vCPUs, summing to 2.0 min.", "BoltzTraP2, band interpolation and Boltzmann transport (24 atoms, 16 bands, 347 irreducible k-points): 7 s on 4 vCPUs (AMD EPYC).", "Together these used 32 vCPU-minutes."]}}